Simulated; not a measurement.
{"formula": "YbSe", "space_group": "Fm-3m", "property": "the elastic constants, and the bulk, shear and Young's moduli", "method": {"name": "small strains, starting from the crystal as relaxed in OFR2", "program": "VASP 6.6.1", "run_in": "OFR2", "as_run": ["VASP strained the relaxed crystal, in OFR2."], "in_general": "The cell is strained slightly along each independent direction, its atoms are relaxed, and the elastic constants are read from the stresses, in the ground state's own method and magnetic order. The moduli are Hill's means for a dense polycrystal at 0 K. They say how a perfect crystal gives at first, and nothing of when it yields or breaks. Our DFT code, VASP or ABINIT gives the forces and stresses, and our own scripts fit the constants to them. Outside our DFT code they also relax the atoms, and they correct VASP's stress for its cutoff."}, "notes": ["VASP strained the relaxed crystal, in OFR2."], "structure": {"cell": {"a": 5.737}, "sites": [["Yb", "4a", 0, 0, 0], ["Se", "4b", 0.5, 0.5, 0.5]], "relaxed_in": "OFR2", "starting_structure": "a measured one from the Crystallography Open Database"}, "values": {"bulk_modulus_in_GPa": 58, "shear_modulus_in_GPa": 46, "Young's_modulus_in_GPa": 110}, "notes_on_the_results": {"notes": ["Elastic constants in GPa (atoms relaxed under strains of about 2%): C₁₁ = 160, C₁₂ = 7.1, C₄₄ = 32.5.", "A polycrystal, by Hill's mean: bulk modulus 58.1 GPa, shear modulus 46.2 GPa, Young's modulus 110 GPa, Poisson's ratio 0.19."]}, "run_times": {"this_calculation": ["The learned potential PET-OMat, finite-difference Hessian to precondition DFT's relaxation, 2 runs (2 atoms): 1 s each on 4 vCPUs (AMD EPYC).", "VASP, OFR2 relaxation in a fixed cell for the elastic constants, 2 runs (2 atoms, 20×20×20 k-mesh, 1 step): 4.8 to 4.9 min each on 32 vCPUs.", "Together these used 5.2 vCPU-hours."]}}